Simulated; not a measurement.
{"formula": "MnFe3O5", "space_group": "Cmcm", "property": "electronic permittivity and Born charges", "method": {"name": "HSE06 perturbation theory, with the ions held, on the structure from r²SCAN+U (U = 1.7 eV on Mn and 2.5 eV on Fe), in its magnetic order and averaged over that order's domains", "program": "dft", "known_error": "In our tests of HSE06 on 15 magnetic insulators, beside four in which it gave no value or didn't finish, the electronic permittivity was typically 6% from the measured one, and no crystal's mean error was much over 10%, except in two compounds of Eu, whose values were 20 and 51% too high."}, "notes": ["The indices and the reflectance, at normal incidence, hold well below the gap and above the vibrations, and the polarisability is by Clausius and Mossotti's relation. A single permittivity is a mean over directions, and the single index and the reflectance follow from the mean electronic permittivity. The principal indices are listed lowest first, and the birefringence is their spread.", "Tensors have x along a and y in the plane of a and b, and a Born tensor is that of the atom at its site's listed position, with a row for each direction of the field. An element's sites are numbered in the structure's order.", "The structure's stability wasn't tested in HSE06.", "The remaining notes are on the crystal's structure and ground state.", "In our tests on oxides, the gap in r²SCAN with a U missed measured ones by 0.5 eV on average, and was about as often too wide as too narrow.", "r²SCAN+U can choose the wrong magnetic order, or give one to a crystal that really has none."], "caution": "Some of these results are doubtful; see the notes after them.", "structure": {"cell": {"a": 2.947, "b": 9.951, "c": 12.567}, "sites": [["Mn", "4c", 0, 0.4868, 0.25], ["Fe", "4a", 0, 0, 0], ["Fe", "8f", 0, 0.2622, 0.6127], ["O", "4c", 0, 0.8319, 0.25], ["O", "8f", 0, 0.0983, 0.1411], ["O", "8f", 0, 0.3501, 0.0475]], "relaxed_in": "r²SCAN+U (U = 1.7 eV on Mn and 2.5 eV on Fe)", "starting_structure": "a calculated one from the Open Quantum Materials Database"}, "values": {"electronic_permittivity": 6.08, "refractive_index": 2.47, "principal_refractive_indices": [2.38, 2.449, 2.566], "birefringence": 0.186, "reflectance_below_the_gap": 0.179, "electronic_polarisability_Å3_per_formula_unit": 13.8, "electronic_permittivity_tensor": [[6.0, 0, 0], [0, 6.58, 0], [0, 0, 5.66]], "born_charges_e": [{"site": "Mn", "mean": 2.61, "tensor": [[2.54, 0, 0], [0, 2.79, 0], [0, 0, 2.5]]}, {"site": "Fe1", "mean": 1.93, "tensor": [[2.04, 0, 0], [0, 1.98, 1.58], [0, 0.73, 1.79]]}, {"site": "Fe2", "mean": 3.9, "tensor": [[4.14, 0, 0], [0, 3.64, -0.36], [0, -0.05, 3.94]]}, {"site": "O1", "mean": -2.54, "tensor": [[-1.67, 0, 0], [0, -2.26, 0], [0, 0, -3.69]]}, {"site": "O2", "mean": -2.53, "tensor": [[-2.79, 0, 0], [0, -2.7, -0.11], [0, 0.42, -2.1]]}, {"site": "O3", "mean": -2.38, "tensor": [[-2.8, 0, 0], [0, -2.19, -0.42], [0, 0.16, -2.15]]}]}, "ground_state": {"method": "r²SCAN+U", "program": "dft", "energy_above_hull_meV_per_atom": 52, "magnetic_order": "antiferromagnetic", "kind_of_order_is_decided_in_this_method": false}, "notes_on_the_results": {"notes": ["Where the gap without exact exchange is narrow or closed, as it is here, HSE06's electronic permittivity can be far off.", "The remaining notes are on the crystal's structure and ground state.", "The lowest calculated mixture of competing phases rests on the fitted energy of Fe, with which that metal's compounds are usually off by 0.1 eV for each of its atoms, and seldom by over 0.3. Alloys and other metal-rich compounds of Fe are left out in r²SCAN+U, and one of them might lower the mixture.", "The magnetic order is undecided, since the lowest states are too close to rank with confidence.", "The gap depends on the order: in r²SCAN+U and on the same k-points, another state, with a net moment of 1.0 μB per formula unit, has a gap that is 0.69 eV narrower.", "In its magnetic order, a distortion strains the crystal by up to 0.3% and shifts atoms by up to 0.04 Å, which is averaged out in the structure that is given."]}, "run_times": {"this_property": ["HSE06 single point (36 atoms, 24 k-points, spin-polarised): 23 min on 16 vCPUs (AMD EPYC).", "HSE06 DFPT permittivity and Born charges with their ground state (36 atoms, 24 k-points, spin-polarised): 95 min on 32 vCPUs (AMD EPYC).", "Together these used 57 vCPU-hours."]}}